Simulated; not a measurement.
{"material": "amorphous SiO₂/largely crystalline HfO₂ with an oxide layer of 75% Ge and 25% Ba", "family": "dipole layers between amorphous silica and largely crystalline hafnia", "design": {"dopant": "Ba", "codopant": "Ge", "share": 75}, "added_cations_1e14_per_cm2": {"Ba": 1.81, "Ge": 5.44}, "method": "Learned potentials made this structure. NEP89 quenched the two films, and PET-MAD relaxed them, and then, with every mass set to 25 u, melted the middle of the stack at 5000 K, held it at 3200 K for 4.5 ps, cooled it to 1400 K in 9 ps and then to 100 K, and relaxed it. r²SCAN at 500 eV (PAW, Γ point, dipole correction) then relaxed it for up to 12 steps, towards 0.12 eV/Å. Atoms tagged 0 stayed where the potentials put them, and those tagged 2 moved as one body. The undoped stacks' and crystalline oxides' values were calculated beforehand in the DFT code, with the same PAW files. A threshold shift is the vacuum step of a blank, which is the same stack with a layer of HfO₂, less this stack's.", "check_against_measurements": "This method missed its check: for six elements, differences between mean shifts were 0.32 V off, where 0.25 was allowed and predicting no change gives 0.44. That supports a large change's direction, and not its size. The other quantities are unchecked. No measured shift was compared for Ba. No measured shift was compared for Ge.", "limits": "There is no silicon channel, gate metal or fixed charge, and the layer was put at the interface by hand. The potentials have no explicit long-range electrostatics. PET-MAD's energies favour large dipoles more than r²SCAN's do, so it probably exaggerates differences between layers. The slab's free faces can set its gap. The melt's height is fixed by an assumed volume for each oxide, which the added thickness mostly repeats.", "note": "This is one small glass. Its step scatters from glass to glass by 0.6 to 1.2 V, depending on the layer, so only the mean of many is a prediction. A state's shares are as the DFT code divides it among the atoms, and another division would give other shares.", "zero_of_the_shifts": "The blank only adds HfO₂ to HfO₂, which should shift nothing, yet its vacuum step lies 0.26 ± 0.05 V from that of the stack with no layer, for an unknown cause. So the zero of these shifts is unsure by about that much, and those from the blank were mostly more negative than the measured ones.", "threshold_shift_of_all_cells_V": {"mean": -0.513, "standard_error": 0.077, "cells": 126, "mean_from_the_stack_with_no_layer": -0.243}, "r2SCAN": {"vacuum_step_hafnia_less_silica_eV": -1.352, "slab_gap_eV": 3.399, "highest_filled_state_shares": {"Si": 0.05, "O": 0.95, "Hf": 0.0, "Ge": 0.0, "Ba": 0.0}, "lowest_empty_state_shares": {"Si": 0.05, "O": 0.6, "Hf": 0.1, "Ge": 0.23, "Ba": 0.03}, "threshold_shift_V": -0.053, "largest_force_left_eV_per_angstrom": 0.043, "dopants": {"Ba": {"effective_coordination_number": 5.63, "oxygen_bond_angstrom": 2.75, "share_of_its_oxygens_on_Si": 0.23, "share_of_its_oxygens_on_Hf": 0.92}, "Ge": {"effective_coordination_number": 4.1, "oxygen_bond_angstrom": 1.776, "share_of_its_oxygens_on_Si": 0.32, "share_of_its_oxygens_on_Hf": 0.68}}, "Si_O_Si_bridges": 42, "oxygens_on_one_Si": 13, "O_O_bonds": 0}, "structure_from_the_learned_potentials": {"cell_angstrom": [10.5, 10.5, 29.0], "elements": "Si O Si O O Si Si O Si O O O O Si O Si O O O O Si O Si O O Si Si Si O O O O Si O O Si O O O Si O O O Si O Si O O O O O O O Si Si O O O O O O O Si Si Si O Si O O Si O O O Hf O O O Hf Hf O Hf O O O O O O O O O O Hf O O O Hf O O O Hf O O O O O Hf O O O Hf O Hf O Hf Hf O Hf O O O O O Hf Hf O Hf Hf O O O Hf O Hf Hf O O Hf O O O Hf O Hf Hf O Ge Ge O O Ge O Ba O Ba O O O O O Ge O Ge Ge O O O", "tags": "0000110001101111111110100001111010101101010011010100110011100000000011001221112122121221222111111121221122212212212212111222111122122112212221111111111111111111111111", "positions_angstrom": [[4.75, 7.036, 8.535], [2.42, 5.132, 5.789], [0.911, 1.338, 6.054], [9.968, 1.146, 5.285], [4.13, 2.724, 14.195], [7.505, 5.754, 9.388], [4.015, 5.354, 6.167], [6.361, 6.863, 8.745], [9.177, 10.267, 5.718], [10.108, 8.278, 9.44], [6.867, 0.809, 9.816], [8.077, 5.046, 7.888], [2.163, 3.686, 12.704], [3.537, 1.25, 10.458], [6.292, 4.81, 10.202], [9.11, 8.101, 10.688], [3.286, 4.382, 10.019], [7.912, 7.158, 10.282], [4.378, 1.124, 9.12], [2.108, 8.706, 9.48], [1.858, 4.702, 9.291], [4.184, 5.686, 7.776], [2.264, 9.179, 11.014], [8.884, 2.545, 8.0], [4.571, 6.675, 5.379], [6.017, 2.934, 6.142], [1.333, 4.062, 6.383], [5.942, 5.907, 16.538], [9.937, 7.154, 11.769], [7.926, 5.963, 12.816], [3.52, 10.237, 11.079], [9.097, 10.41, 7.358], [0.732, 3.646, 11.928], [2.568, 8.235, 5.398], [4.136, 2.242, 11.58], [8.727, 3.839, 7.027], [0.955, 10.02, 11.527], [0.196, 2.094, 12.012], [7.56, 3.459, 5.937], [9.157, 5.681, 11.786], [10.188, 4.301, 6.39], [7.376, 0.967, 12.484], [1.618, 2.688, 5.548], [0.97, 7.788, 8.751], [1.415, 6.245, 8.999], [0.588, 0.99, 10.886], [4.386, 8.223, 7.475], [1.967, 1.528, 10.188], [6.209, 0.022, 7.394], [9.902, 0.866, 9.809], [0.701, 8.116, 7.216], [10.209, 9.089, 5.198], [0.835, 4.092, 10.386], [3.736, 3.292, 12.76], [6.171, 10.5, 5.764], [0.667, 1.459, 7.654], [8.741, 4.962, 10.402], [4.655, 4.692, 12.396], [4.23, 6.896, 10.1], [5.818, 1.536, 5.303], [7.659, 10.104, 5.188], [1.819, 3.884, 7.904], [4.148, 8.184, 5.852], [5.887, 1.155, 8.504], [1.2, 8.951, 5.912], [4.926, 4.071, 5.75], [9.696, 1.158, 8.244], [5.078, 9.391, 5.263], [10.189, 4.669, 12.646], [7.175, 10.445, 11.207], [1.77, 10.483, 5.924], [5.759, 2.565, 7.713], [1.397, 7.615, 20.24], [4.254, 2.479, 23.388], [0.253, 9.482, 21.799], [7.992, 0.55, 17.348], [2.967, 8.486, 15.716], [4.942, 9.287, 19.756], [6.92, 7.729, 22.285], [2.183, 5.629, 15.916], [4.256, 5.978, 23.386], [3.11, 0.73, 23.809], [0.804, 4.147, 17.879], [5.552, 7.727, 23.757], [1.302, 4.224, 20.228], [0.256, 5.981, 21.799], [5.504, 9.481, 21.801], [6.029, 2.778, 17.912], [0.301, 4.229, 23.754], [8.03, 2.479, 21.996], [8.032, 5.979, 21.994], [4.969, 2.662, 16.076], [2.389, 9.315, 18.16], [6.309, 5.54, 18.066], [8.588, 3.446, 16.744], [4.914, 5.547, 19.686], [3.129, 2.887, 16.899], [1.326, 0.831, 20.099], [8.36, 4.229, 23.807], [0.444, 5.9, 19.471], [5.501, 2.48, 21.8], [3.112, 7.73, 23.808], [3.342, 5.509, 18.244], [9.679, 9.306, 18.883], [0.25, 2.478, 21.796], [9.505, 2.478, 23.384], [3.109, 4.23, 23.812], [6.871, 0.75, 20.18], [5.551, 4.228, 23.756], [9.508, 9.478, 23.387], [6.588, 9.262, 15.484], [9.505, 5.978, 23.384], [0.304, 0.73, 23.756], [7.873, 4.046, 18.599], [1.668, 4.229, 22.283], [2.782, 9.48, 21.997], [4.862, 8.434, 15.021], [5.504, 5.978, 21.8], [0.169, 1.475, 17.42], [9.095, 5.573, 18.908], [6.61, 4.196, 20.189], [8.362, 0.731, 23.811], [4.256, 9.479, 23.386], [6.918, 0.729, 22.286], [4.059, 3.828, 19.931], [0.982, 9.431, 19.528], [6.387, 5.34, 13.732], [6.154, 9.583, 18.115], [2.779, 2.48, 21.998], [2.783, 5.978, 21.997], [5.233, 2.265, 19.734], [5.552, 0.731, 23.758], [1.668, 0.728, 22.282], [2.808, 7.431, 17.422], [4.142, 7.525, 19.366], [8.03, 9.48, 22.003], [1.67, 7.729, 22.283], [4.179, 0.612, 19.701], [8.361, 7.726, 23.811], [0.303, 7.73, 23.755], [6.918, 4.229, 22.283], [9.073, 2.685, 19.395], [7.833, 9.752, 19.28], [0.484, 2.551, 19.399], [2.946, 8.101, 12.011], [2.398, 4.452, 17.167], [9.138, 1.775, 16.626], [4.688, 0.65, 16.549], [9.212, 1.534, 14.823], [7.679, 1.876, 13.94], [7.21, 3.534, 13.709], [2.174, 0.399, 15.848], [8.533, 9.541, 11.171], [10.058, 5.637, 15.767], [7.134, 6.242, 15.477], [5.248, 7.329, 13.36], [6.6, 1.524, 15.302], [5.972, 9.36, 11.411], [6.829, 8.222, 20.12], [6.394, 0.096, 16.556], [0.879, 6.95, 17.811], [4.588, 8.81, 12.317], [4.676, 5.234, 10.605], [4.864, 7.097, 16.615], [4.311, 9.84, 13.705], [5.307, 4.666, 15.669]]}, "structure_after_r2SCAN": {"cell_angstrom": [10.5, 10.5, 29.0], "elements": "Si O Si O O Si Si O Si O O O O Si O Si O O O O Si O Si O O Si Si Si O O O O Si O O Si O O O Si O O O Si O Si O O O O O O O Si Si O O O O O O O Si Si Si O Si O O Si O O O Hf O O O Hf Hf O Hf O O O O O O O O O O Hf O O O Hf O O O Hf O O O O O Hf O O O Hf O Hf O Hf Hf O Hf O O O O O Hf Hf O Hf Hf O O O Hf O Hf Hf O O Hf O O O Hf O Hf Hf O Ge Ge O O Ge O Ba O Ba O O O O O Ge O Ge Ge O O O", "tags": "0000110001101111111110100001111010101101010011010100110011100000000011001221112122121221222111111121221122212212212212111222111122122112212221111111111111111111111111", "positions_angstrom": [[4.75, 7.036, 8.535], [2.42, 5.132, 5.789], [0.911, 1.338, 6.054], [9.968, 1.146, 5.285], [3.957, 2.653, 14.039], [7.466, 5.706, 9.381], [4.015, 5.354, 6.167], [6.361, 6.863, 8.745], [9.177, 10.267, 5.718], [10.091, 8.215, 9.459], [6.83, 0.791, 9.813], [8.077, 5.046, 7.888], [2.08, 3.722, 12.586], [3.486, 1.228, 10.369], [6.216, 4.752, 10.121], [9.071, 8.055, 10.689], [3.214, 4.384, 10.01], [7.875, 7.087, 10.324], [4.349, 1.093, 9.048], [2.08, 8.744, 9.439], [1.797, 4.701, 9.283], [4.184, 5.686, 7.776], [2.225, 9.193, 10.982], [8.884, 2.545, 8.0], [4.571, 6.675, 5.379], [6.017, 2.934, 6.142], [1.333, 4.062, 6.383], [5.55, 5.824, 16.442], [9.852, 7.114, 11.801], [7.846, 5.894, 12.893], [3.481, 10.234, 11.015], [9.097, 10.41, 7.358], [0.632, 3.646, 11.871], [2.568, 8.235, 5.398], [4.084, 2.253, 11.454], [8.727, 3.839, 7.027], [0.916, 10.018, 11.508], [0.144, 2.082, 11.98], [7.56, 3.459, 5.937], [9.041, 5.653, 11.804], [10.188, 4.301, 6.39], [7.186, 0.837, 12.465], [1.618, 2.688, 5.548], [0.97, 7.788, 8.751], [1.411, 6.25, 8.988], [0.551, 0.982, 10.86], [4.386, 8.223, 7.475], [1.912, 1.515, 10.135], [6.209, 0.022, 7.394], [9.857, 0.841, 9.802], [0.701, 8.116, 7.216], [10.209, 9.089, 5.198], [0.729, 4.089, 10.325], [3.63, 3.278, 12.626], [6.171, 10.5, 5.764], [0.667, 1.459, 7.654], [8.644, 4.9, 10.429], [4.568, 4.671, 12.321], [4.221, 6.891, 10.093], [5.818, 1.536, 5.303], [7.659, 10.104, 5.188], [1.819, 3.884, 7.904], [4.148, 8.184, 5.852], [5.887, 1.155, 8.504], [1.2, 8.951, 5.912], [4.926, 4.071, 5.75], [9.696, 1.158, 8.244], [5.078, 9.391, 5.263], [10.086, 4.627, 12.625], [7.093, 10.36, 11.161], [1.77, 10.483, 5.924], [5.759, 2.565, 7.713], [0.851, 7.527, 20.118], [3.671, 2.384, 23.267], [-0.33, 9.388, 21.679], [7.544, 0.472, 17.322], [2.61, 8.464, 15.575], [4.397, 9.219, 19.627], [6.337, 7.634, 22.164], [1.76, 5.578, 15.782], [3.673, 5.882, 23.266], [2.528, 0.634, 23.689], [0.363, 4.03, 17.733], [4.97, 7.632, 23.637], [0.77, 4.138, 20.108], [-0.327, 5.886, 21.678], [4.921, 9.386, 21.68], [5.581, 2.693, 17.814], [-0.282, 4.134, 23.634], [7.447, 2.384, 21.875], [7.449, 5.884, 21.874], [4.596, 2.579, 15.952], [1.837, 9.203, 18.004], [5.832, 5.465, 17.984], [8.124, 3.344, 16.661], [4.399, 5.471, 19.555], [2.713, 2.824, 16.673], [0.767, 0.712, 19.994], [7.777, 4.134, 23.686], [-0.048, 5.811, 19.321], [4.918, 2.385, 21.68], [2.529, 7.635, 23.688], [2.876, 5.418, 18.093], [9.127, 9.133, 18.775], [-0.332, 2.383, 21.676], [8.922, 2.383, 23.263], [2.526, 4.135, 23.691], [6.308, 0.641, 20.072], [4.968, 4.133, 23.636], [8.925, 9.383, 23.267], [6.244, 9.129, 15.486], [8.922, 5.883, 23.264], [-0.279, 0.635, 23.636], [7.378, 3.953, 18.498], [1.086, 4.134, 22.163], [2.199, 9.385, 21.876], [4.512, 8.381, 14.918], [4.921, 5.884, 21.679], [-0.294, 1.365, 17.414], [8.616, 5.48, 18.759], [6.082, 4.092, 20.074], [7.779, 0.636, 23.691], [3.673, 9.384, 23.265], [6.336, 0.634, 22.165], [3.542, 3.744, 19.779], [0.438, 9.323, 19.378], [6.215, 5.286, 13.692], [5.655, 9.496, 18.03], [2.196, 2.385, 21.878], [2.2, 5.883, 21.877], [4.714, 2.181, 19.606], [4.969, 0.636, 23.638], [1.085, 0.633, 22.162], [2.351, 7.327, 17.229], [3.613, 7.458, 19.188], [7.448, 9.384, 21.883], [1.087, 7.634, 22.162], [3.633, 0.542, 19.527], [7.778, 7.631, 23.69], [-0.28, 7.635, 23.635], [6.335, 4.134, 22.162], [8.558, 2.594, 19.3], [7.305, 9.621, 19.228], [-0.032, 2.45, 19.311], [2.874, 8.073, 11.94], [1.943, 4.36, 17.008], [8.692, 1.68, 16.597], [4.282, 0.561, 16.401], [8.874, 1.41, 14.821], [7.378, 1.785, 13.906], [6.994, 3.455, 13.637], [1.718, 0.331, 15.893], [8.476, 9.497, 11.142], [9.587, 5.591, 15.668], [6.827, 6.165, 15.486], [5.108, 7.243, 13.288], [6.246, 1.428, 15.218], [5.919, 9.223, 11.263], [6.256, 8.092, 20.017], [5.985, 0.009, 16.482], [0.42, 6.852, 17.662], [4.558, 8.698, 12.209], [4.624, 5.211, 10.55], [4.436, 6.975, 16.451], [4.246, 9.784, 13.542], [5.01, 4.57, 15.537]]}, "run_times": ["melt and quench of 2 cells with the learned potential PET-MAD, 64 runs (166 atoms): 2,185 to 6,612 s each on 4 vCPUs (AMD EPYC, Intel Xeon).", "r²SCAN relaxation, 128 runs (166 atoms): 106 to 1,053 s each on 16 vCPUs (AMD EPYC, Intel Xeon).", "HSE06 single point, 4 runs (166 atoms): 388 to 528 s each on 16 vCPUs (AMD EPYC)."]}